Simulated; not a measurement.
{"formula": "Er2Cu(SO4)2(TeO3)2", "space_group": "P-1", "property": "band gap", "method": {"name": "HSE06, without phonons or spin–orbit coupling, but for the values that name the coupling", "program": "our DFT code", "known_error": "In our tests on nine magnetic oxides of copper, HSE06's gap was always wider than the measured one, by 1.4 eV on average."}, "notes": ["Whether the gap is direct is judged in the zone of the magnetic cell, which is twice as large as the crystal's primitive cell and folds its bands.", "Real 4f levels can lie within the gap, and absorb light below it.", "Excitations within a partly filled d shell can absorb light far below this gap.", "That is with the moments along c, and is only an estimate, since a magnet's band edges may be other states in the two methods.", "The remaining notes are on the crystal's structure and ground state.", "Er is calculated as trivalent, with its 4f electrons held in the core, so their moment and levels are left out. Its PAW file is pslibrary's, regenerated with an added f projector that was set by agreement with VASP.", "The ground state's values with spin–orbit coupling are our DFT code's without it, plus the changes that VASP finds in r²SCAN, since our DFT code can't add it with our PAW files that hold 4f electrons in the core.", "r²SCAN can choose the wrong magnetic order, or give one to a crystal that really has none."], "structure": {"cell": {"a": 5.139, "b": 7.79, "c": 8.068, "alpha": 62.44, "beta": 74.02, "gamma": 85.17}, "sites": [["Er", "2i", 0.0657, 0.2506, 0.5212], ["Cu", "1a", 0, 0, 0], ["Te", "2i", 0.4931, 0.726, 0.1545], ["S", "2i", 0.2581, 0.7466, 0.749], ["O", "2i", 0.1431, 0.7424, 0.9377], ["O", "2i", 0.1481, 0.5843, 0.7364], ["O", "2i", 0.176, 0.9226, 0.5923], ["O", "2i", 0.2517, 0.9275, 0.1588], ["O", "2i", 0.2507, 0.5581, 0.3902], ["O", "2i", 0.2709, 0.1874, 0.7534], ["O", "2i", 0.4446, 0.2603, 0.289]], "relaxed_in": "r²SCAN", "starting_structure": "a measured one from the Crystallography Open Database"}, "values": {"band_gap_eV": 4.34, "gap_type": "indirect, but nearly direct", "least_direct_gap_eV": 4.36, "band_gap_with_spin_orbit_eV": 4.33, "sizes_of_the_largest_moments_within_atomic_spheres_μB": {"Cu": 0.76}}, "ground_state": {"method": "r²SCAN", "program": "our DFT code", "energy_above_hull_meV_per_atom": 0, "band_gap_eV": 1.66, "band_gap_with_spin_orbit_eV": 1.65, "magnetic_order_without_4f_moments": "antiferromagnetic"}, "notes_on_the_results": {"notes": ["The gap with spin–orbit coupling is HSE06's, less the 0.01 eV that the coupling takes from the gap in VASP's r²SCAN on this structure."]}, "run_times": {"this_property": ["Our DFT code, HSE06 single point with band energies (42 atoms, 18 k-points, bands at 7 k-points, spin-polarised): 20 min on 32 vCPUs (AMD EPYC)."]}}